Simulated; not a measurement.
{"formula": "Cd2SiO4", "space_group": "Fddd", "property": "the elastic constants, and the bulk, shear and Young's moduli", "method": {"name": "small strains, starting from the crystal as relaxed in r²SCAN+D3", "program": "our DFT code", "run_in": "r²SCAN+D3", "as_run": ["Our DFT code strained the relaxed crystal, in r²SCAN+D3."], "by_quantity": ["bulk modulus: r²SCAN+D3, Hill's mean"], "in_general": "The cell is strained slightly along each independent direction, its atoms are relaxed, and the elastic constants are read from the stresses, in the ground state's own method and magnetic order. The moduli are Hill's means for a dense polycrystal at 0 K. They say how a perfect crystal gives at first, and nothing of when it yields or breaks. Our DFT code, VASP or ABINIT gives the forces and stresses, and our own scripts fit the constants to them. Outside our DFT code they also relax the atoms, and they correct VASP's stress for its cutoff."}, "notes": ["Our DFT code strained the relaxed crystal, in r²SCAN+D3."], "values": {"bulk_modulus_in_GPa": 134, "shear_modulus_in_GPa": 46, "Young's_modulus_in_GPa": 125}, "structure": {"origin_choice": 2, "cell": {"a": 5.988, "b": 9.755, "c": 11.857}, "sites": [["Cd", "16f", 0.125, 0.4415, 0.125], ["Si", "8a", 0.125, 0.125, 0.125], ["O", "32h", 0.0309, 0.2704, 0.4488]], "relaxed_in": "r²SCAN+D3", "starting_structure": "a calculated one from the Materials Project"}, "notes_on_the_results": {"notes": ["Elastic constants in GPa (atoms relaxed under strains of about 1%, x along a and y in the plane of a and b): C₁₁ = 205, C₁₂ = 74.1, C₁₃ = 139, C₂₂ = 171, C₂₃ = 84.2, C₃₃ = 296, C₄₄ = 23.9, C₅₅ = 57.4, C₆₆ = 43.3.", "A polycrystal, by Hill's mean: bulk modulus 134 GPa, shear modulus 46.3 GPa, Young's modulus 125 GPa, Poisson's ratio 0.35."]}, "run_times": {"this_calculation": ["Our DFT code, r²SCAN+D3 relaxation in a fixed cell for the elastic constants, 7 runs (14 atoms, 5×5×5 k-mesh): from 4 s (1 step) to 14 s (5 steps) on 16 vCPUs, summing to 58 s."]}}